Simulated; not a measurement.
{"material": "amorphous Be₀.₈Si₀.₂O₁.₂ on Si", "family": "amorphous insulators on silicon, germanium and other cubic channels", "design": {"channel": "Si", "host": "Be", "guest": "Si", "share": 0.2, "nitrogen": 0}, "what": "one periodic stack of amorphous Be₀.₈Si₀.₂O₁.₂ and Si(001), with two interfaces", "formula": "Be56O100Si102", "method": "A stack is periodic, with two abrupt interfaces on Si(001), and has no native oxide, interlayer, hydrogen or fixed charge. The insulator has just enough extra anions to take the electrons of the faces' cut bonds. The insulator was melted and quenched between the faces by the learned potential PET-MAD, with every mass set to 25 u, under restraints that keep the channel whole, its back bonds free of anions, the anions apart and the film unpolarised. Then r²SCAN relaxed it for up to about eight steps at one k-point, with the channel's inner planes held, and lined up the two sides by the potentials at their atoms. The insulator's edges are medians over 6 cells of the glass alone, which PET-MAD quenched and r²SCAN relaxed. They are from PBE0 with 1/ε∞ of exact exchange, in one snapshot of PET-MAD's zero-point and 300 K vibrations. The channel's edges are HSE06's at r²SCAN's lattice, with the valence edge raised as spin–orbit coupling raises r²SCAN's. The code is our DFT code, but for the channel's lattice and spin–orbit shift and the glass's ε∞, which are VASP's.", "check_against_measurements": {"summary": "This method failed its check, against internal photoemission from one group on 12 channels and photoemission from seven groups on silicon. Between channels, a change in the insulator's conduction edge over the channel's valence edge was 0.68 eV off (root mean square), where 0.5 was allowed and predicting no change gives 0.70. A change of insulator was 0.69 eV off for electrons, against 0.64, and 0.87 for holes, against 0.92. Without silica, both were about twice as far off as predicting no change. Against internal photoemission, the conduction edges of insulators other than silica lay 0.5 eV too low on silicon, on average, and 0.5 eV too high on germanium. Barriers for holes were 0.7 eV too high on average, and Al₂O₃'s and HfO₂'s on silicon 0.9 to 2.3 eV too high. Nine of the alloy channels weren't compared, SiGe among them. The channel's gap, which the barrier for electrons subtracts, is unchecked, as are the density, the permittivity and the bonds.", "properties": {}}, "caveats": ["The potential feels no long-range field, and it sets where the ions near the interface end up, and so the interface's dipole. Melting eight pairs again in r²SCAN moved their mean barriers by up to 0.7 eV, and the standard errors leave that out.", "A stack has a gap if r²SCAN gives it over 0.3 eV at its one k-point. The others are averaged in, and the mean is unsound if they are the majority.", "By our own rule, a cell is partly crystallised if its cations' strongest Bragg peak is over half a perfect crystal's. Glassy ones have 0.15 to 0.4 of it, and some lie between.", "The hybrid's gaps of these glasses can miss those of real films by about 2 eV either way. Silica's is 9.9 eV against a measured 8.9 (Afanas'ev and Stesmans, 2000)."], "this_stack": {"electron_barrier_ev": 3.048, "hole_barrier_ev": 4.19, "r2scan_gap_at_one_k_point_ev": 0.632}, "mean_of_all_stacks": {"electron_barrier_ev": 2.344, "hole_barrier_ev": 4.894, "percent_with_a_gap": 80.0}, "partly_crystallised": false, "strongest_bragg_peak_of_the_cations": 0.17, "mean_atom_of_the_channel_faces": {"bonds_to_insulator_anions": 1.875, "bonds_to_insulator_cations": 0.0, "bonds_along_the_face": 0.125, "share_with_under_four_bonds": 0.062}, "largest_force_left_ev_angstrom": 0.119, "quench_ps": 15.0, "structure_from_learned_potential": {"lattice_angstrom": [[10.88, 0.0, 0.0], [0.0, 10.88, 0.0], [0.0, 0.0, 30.933]], "sites_fractional": [["Si", 0.9915, 0.9761, 0.4417], ["Si", 0.2708, 0.273, 0.4377], ["Si", 0.976, 0.4641, 0.4471], ["Si", 0.273, 0.7736, 0.4377], ["Si", 0.4723, 0.989, 0.4397], ["Si", 0.7632, 0.2612, 0.4372], ["Si", 0.4807, 0.4788, 0.4401], ["Si", 0.7847, 0.7827, 0.427], ["Si", 0.1214, 0.377, 0.397], ["Si", 0.3713, 0.1264, 0.3937], ["Si", 0.1264, 0.8735, 0.3946], ["Si", 0.3772, 0.6245, 0.3966], ["Si", 0.6231, 0.3739, 0.3955], ["Si", 0.882, 0.1214, 0.3977], ["Si", 0.6192, 0.8812, 0.3962], ["Si", 0.8798, 0.6122, 0.3986], ["Si", 0.0016, 0.249, 0.3524], ["Si", 0.2471, 0.0009, 0.3507], ["Si", 0.9997, 0.746, 0.3527], ["Si", 0.2474, 0.5027, 0.3527], ["Si", 0.5008, 0.2485, 0.3512], ["Si", 0.7523, 0.0026, 0.3525], ["Si", 0.5015, 0.748, 0.3521], ["Si", 0.7481, 0.5, 0.3523], ["Si", 0.125, 0.125, 0.3078], ["Si", 0.375, 0.375, 0.3078], ["Si", 0.125, 0.625, 0.3078], ["Si", 0.375, 0.875, 0.3078], ["Si", 0.625, 0.125, 0.3078], ["Si", 0.875, 0.375, 0.3078], ["Si", 0.625, 0.625, 0.3078], ["Si", 0.875, 0.875, 0.3078], ["Si", 0.0, 0.0, 0.2638], ["Si", 0.25, 0.25, 0.2638], ["Si", 0.0, 0.5, 0.2638], ["Si", 0.25, 0.75, 0.2638], ["Si", 0.5, 0.0, 0.2638], ["Si", 0.75, 0.25, 0.2638], ["Si", 0.5, 0.5, 0.2638], ["Si", 0.75, 0.75, 0.2638], ["Si", 0.125, 0.375, 0.2198], ["Si", 0.375, 0.125, 0.2198], ["Si", 0.125, 0.875, 0.2198], ["Si", 0.375, 0.625, 0.2198], ["Si", 0.625, 0.375, 0.2198], ["Si", 0.875, 0.125, 0.2198], ["Si", 0.625, 0.875, 0.2198], ["Si", 0.875, 0.625, 0.2198], ["Si", 0.0, 0.25, 0.1759], ["Si", 0.25, 0.0, 0.1759], ["Si", 0.0, 0.75, 0.1759], ["Si", 0.25, 0.5, 0.1759], ["Si", 0.5, 0.25, 0.1759], ["Si", 0.75, 0.0, 0.1759], ["Si", 0.5, 0.75, 0.1759], ["Si", 0.75, 0.5, 0.1759], ["Si", 0.125, 0.125, 0.1319], ["Si", 0.375, 0.375, 0.1319], ["Si", 0.125, 0.625, 0.1319], ["Si", 0.375, 0.875, 0.1319], ["Si", 0.625, 0.125, 0.1319], ["Si", 0.875, 0.375, 0.1319], ["Si", 0.625, 0.625, 0.1319], ["Si", 0.875, 0.875, 0.1319], ["Si", 0.0004, 0.0006, 0.0869], ["Si", 0.2527, 0.2478, 0.0857], ["Si", 0.0005, 0.4974, 0.0874], ["Si", 0.2451, 0.7538, 0.0894], ["Si", 0.5074, 0.9959, 0.089], ["Si", 0.7469, 0.2586, 0.0874], ["Si", 0.4976, 0.5015, 0.0859], ["Si", 0.7495, 0.747, 0.0855], ["Si", 0.1239, 0.3731, 0.0422], ["Si", 0.3823, 0.1144, 0.0441], ["Si", 0.126, 0.8744, 0.042], ["Si", 0.3686, 0.6329, 0.0454], ["Si", 0.61, 0.3678, 0.0388], ["Si", 0.8722, 0.1315, 0.0467], ["Si", 0.6307, 0.878, 0.0412], ["Si", 0.8744, 0.6174, 0.0414], ["Si", 0.9809, 0.2602, 0.9996], ["Si", 0.2981, 0.9555, 0.004], ["Si", 0.018, 0.7289, 0.9992], ["Si", 0.2247, 0.5272, 0.0022], ["Si", 0.5268, 0.2053, 0.9977], ["Si", 0.7507, 0.021, 0.9975], ["Si", 0.4552, 0.7944, 0.0053], ["Si", 0.7992, 0.4892, 0.9845], ["Be", 0.9493, 0.3069, 0.6966], ["O", 0.0637, 0.7253, 0.8724], ["O", 0.6975, 0.9898, 0.5349], ["O", 0.874, 0.3605, 0.7346], ["Si", 0.3134, 0.467, 0.9081], ["O", 0.3463, 0.4207, 0.6257], ["Be", 0.2125, 0.2347, 0.862], ["O", 0.0746, 0.9653, 0.9166], ["Be", 0.0259, 0.1196, 0.8252], ["O", 0.6975, 0.7404, 0.6344], ["Be", 0.6894, 0.8504, 0.5409], ["O", 0.9678, 0.3864, 0.6549], ["O", 0.3409, 0.821, 0.7359], ["O", 0.5223, 0.7687, 0.6955], ["O", 0.0616, 0.0143, 0.4858], ["O", 0.8166, 0.5564, 0.9382], ["Si", 0.8144, 0.711, 0.6071], ["O", 0.5117, 0.87, 0.7996], ["O", 0.9032, 0.001, 0.7382], ["O", 0.8768, 0.8523, 0.8872], ["Si", 0.3914, 0.3321, 0.8044], ["O", 0.3527, 0.2192, 0.6803], ["O", 0.5015, 0.3303, 0.8411], ["Be", 0.9446, 0.5286, 0.6564], ["Be", 0.8289, 0.2982, 0.7749], ["Be", 0.3639, 0.851, 0.7891], ["O", 0.0318, 0.1788, 0.9603], ["Be", 0.8377, 0.9258, 0.846], ["O", 0.7664, 0.1677, 0.7749], ["Be", 0.5407, 0.4507, 0.7364], ["Be", 0.0682, 0.1475, 0.6514], ["Be", 0.4517, 0.9373, 0.6294], ["O", 0.959, 0.9832, 0.5679], ["O", 0.8443, 0.6229, 0.8546], ["Be", 0.6359, 0.0989, 0.5074], ["O", 0.2991, 0.2204, 0.8133], ["O", 0.6365, 0.1104, 0.9819], ["Be", 0.0555, 0.7479, 0.6434], ["O", 0.3193, 0.6105, 0.6851], ["O", 0.9027, 0.8297, 0.8078], ["Be", 0.1098, 0.5903, 0.8693], ["Si", 0.9051, 0.1178, 0.5771], ["O", 0.6916, 0.4457, 0.8769], ["O", 0.4635, 0.6074, 0.7553], ["O", 0.2847, 0.0095, 0.9549], ["Be", 0.829, 0.7192, 0.7854], ["O", 0.261, 0.3468, 0.8873], ["Be", 0.6177, 0.6067, 0.7774], ["Be", 0.4438, 0.8807, 0.7056], ["Be", 0.3795, 0.4895, 0.6678], ["Be", 0.8175, 0.2829, 0.514], ["O", 0.2094, 0.2181, 0.4798], ["Be", 0.0384, 0.0736, 0.7294], ["O", 0.9044, 0.1919, 0.5331], ["O", 0.9969, 0.1942, 0.61], ["Si", 0.4499, 0.7509, 0.5659], ["Be", 0.9462, 0.9651, 0.7868], ["O", 0.4813, 0.4277, 0.692], ["Be", 0.4751, 0.1363, 0.5816], ["O", 0.079, 0.6069, 0.6498], ["O", 0.0243, 0.5136, 0.4915], ["O", 0.5383, 0.5327, 0.4837], ["O", 0.8792, 0.3638, 0.9824], ["O", 0.8648, 0.366, 0.8211], ["Si", 0.5911, 0.7908, 0.9229], ["O", 0.4905, 0.2839, 0.9558], ["O", 0.1822, 0.0625, 0.549], ["O", 0.252, 0.0918, 0.875], ["O", 0.1206, 0.625, 0.9848], ["O", 0.4816, 0.7491, 0.9551], ["Be", 0.2056, 0.0214, 0.7691], ["O", 0.1592, 0.7954, 0.6761], ["Be", 0.235, 0.1125, 0.5912], ["Be", 0.2824, 0.0869, 0.6781], ["Be", 0.9149, 0.5256, 0.822], ["O", 0.3262, 0.718, 0.8181], ["O", 0.4657, 0.7967, 0.6163], ["Be", 0.2437, 0.8902, 0.702], ["Be", 0.4166, 0.4735, 0.5884], ["O", 0.5239, 0.41, 0.5622], ["O", 0.7152, 0.2117, 0.4838], ["Be", 0.02, 0.826, 0.9081], ["O", 0.4675, 0.4786, 0.9075], ["Be", 0.9773, 0.5957, 0.7364], ["O", 0.7472, 0.1447, 0.6896], ["Be", 0.0006, 0.3383, 0.6107], ["Be", 0.8379, 0.8644, 0.9374], ["O", 0.0397, 0.4902, 0.8458], ["O", 0.3539, 0.1946, 0.5922], ["O", 0.0768, 0.8181, 0.5433], ["Be", 0.5455, 0.4614, 0.8623], ["Be", 0.7564, 0.3365, 0.8529], ["Be", 0.5637, 0.2046, 0.8507], ["O", 0.8801, 0.8729, 0.4522], ["Si", 0.1733, 0.6453, 0.6892], ["Si", 0.5571, 0.9495, 0.8414], ["O", 0.4629, 0.3234, 0.7581], ["O", 0.3022, 0.9767, 0.7995], ["O", 0.438, 0.6, 0.5651], ["Be", 0.3511, 0.2766, 0.6336], ["O", 0.7757, 0.1039, 0.6045], ["O", 0.5352, 0.5687, 0.8267], ["Be", 0.572, 0.7575, 0.6502], ["Be", 0.93, 0.7492, 0.8537], ["O", 0.5354, 0.883, 0.887], ["Be", 0.5158, 0.5242, 0.5308], ["O", 0.189, 0.0899, 0.6381], ["O", 0.8596, 0.0001, 0.9594], ["Be", 0.9899, 0.054, 0.9452], ["Be", 0.6304, 0.8535, 0.7682], ["Be", 0.6597, 0.0506, 0.5785], ["Be", 0.0789, 0.9654, 0.5389], ["Be", 0.806, 0.4926, 0.7322], ["Si", 0.751, 0.5783, 0.8917], ["Be", 0.7656, 0.1096, 0.8243], ["O", 0.8093, 0.7764, 0.5583], ["Si", 0.6365, 0.319, 0.5752], ["O", 0.0741, 0.0545, 0.7833], ["O", 0.2743, 0.8515, 0.8899], ["O", 0.1685, 0.5934, 0.5526], ["O", 0.3775, 0.9637, 0.6721], ["O", 0.9609, 0.7819, 0.9545], ["Be", 0.4135, 0.6926, 0.7177], ["Be", 0.7246, 0.1851, 0.6443], ["Be", 0.5303, 0.4114, 0.947], ["O", 0.7034, 0.2087, 0.8548], ["O", 0.8986, 0.5935, 0.7777], ["Be", 0.4279, 0.3031, 0.7092], ["O", 0.6398, 0.6716, 0.897], ["O", 0.9026, 0.0516, 0.8311], ["O", 0.1159, 0.6111, 0.7345], ["O", 0.5257, 0.0601, 0.4795], ["Be", 0.1574, 0.1144, 0.5042], ["O", 0.2498, 0.5903, 0.8857], ["O", 0.2911, 0.4715, 0.9602], ["O", 0.6694, 0.4929, 0.7512], ["O", 0.6612, 0.9646, 0.7402], ["O", 0.0226, 0.1824, 0.6968], ["O", 0.5316, 0.0238, 0.6033], ["O", 0.8657, 0.3605, 0.4598], ["O", 0.9425, 0.7877, 0.6193], ["O", 0.8842, 0.5757, 0.6991], ["O", 0.8481, 0.5655, 0.6078], ["Si", 0.765, 0.0675, 0.7329], ["O", 0.3754, 0.3752, 0.4508], ["Be", 0.8616, 0.4609, 0.5745], ["O", 0.489, 0.084, 0.8425], ["O", 0.3735, 0.8796, 0.4509], ["O", 0.7022, 0.8451, 0.9504], ["Be", 0.2668, 0.7317, 0.8667], ["Si", 0.2255, 0.9787, 0.9079], ["O", 0.0711, 0.2355, 0.8463], ["Be", 0.946, 0.8409, 0.5693], ["O", 0.7023, 0.973, 0.8338], ["O", 0.6546, 0.2977, 0.6257], ["O", 0.6931, 0.7289, 0.7756], ["Be", 0.0703, 0.5024, 0.5388], ["Si", 0.4021, 0.5952, 0.8039], ["O", 0.3247, 0.4673, 0.8062], ["O", 0.9954, 0.4176, 0.5697], ["O", 0.7592, 0.3775, 0.5509], ["Si", 0.1916, 0.7259, 0.5328], ["Be", 0.3377, 0.0834, 0.8317], ["O", 0.1923, 0.0178, 0.7185], ["O", 0.5909, 0.1864, 0.5539], ["O", 0.3151, 0.7972, 0.5504], ["O", 0.5667, 0.7832, 0.5374], ["O", 0.2081, 0.7187, 0.4801], ["Be", 0.008, 0.3557, 0.8405], ["O", 0.649, 0.4492, 0.989]]}, "structure_after_r2scan": {"lattice_angstrom": [[10.88, 0.0, 0.0], [0.0, 10.88, 0.0], [0.0, 0.0, 30.933]], "sites_fractional": [["Si", 0.9916, 0.9758, 0.4409], ["Si", 0.2711, 0.2728, 0.4388], ["Si", 0.9746, 0.4639, 0.4472], ["Si", 0.2736, 0.7732, 0.4376], ["Si", 0.4709, 0.988, 0.44], ["Si", 0.7634, 0.2602, 0.4367], ["Si", 0.4804, 0.4776, 0.4405], ["Si", 0.7864, 0.7852, 0.4253], ["Si", 0.1215, 0.3765, 0.3983], ["Si", 0.3708, 0.1266, 0.3946], ["Si", 0.1272, 0.8729, 0.3946], ["Si", 0.3773, 0.6237, 0.3971], ["Si", 0.6223, 0.3732, 0.3959], ["Si", 0.8824, 0.1218, 0.3975], ["Si", 0.6179, 0.8816, 0.3959], ["Si", 0.8788, 0.6104, 0.3988], ["Si", 0.0026, 0.25, 0.3524], ["Si", 0.2479, 0.0015, 0.3507], ["Si", 0.9997, 0.7462, 0.3525], ["Si", 0.247, 0.5021, 0.3529], ["Si", 0.4999, 0.2477, 0.3512], ["Si", 0.7529, 0.0027, 0.3522], ["Si", 0.5006, 0.7471, 0.3519], ["Si", 0.7472, 0.499, 0.352], ["Si", 0.125, 0.125, 0.3078], ["Si", 0.375, 0.375, 0.3078], ["Si", 0.125, 0.625, 0.3078], ["Si", 0.375, 0.875, 0.3078], ["Si", 0.625, 0.125, 0.3078], ["Si", 0.875, 0.375, 0.3078], ["Si", 0.625, 0.625, 0.3078], ["Si", 0.875, 0.875, 0.3078], ["Si", 0.0, 0.0, 0.2638], ["Si", 0.25, 0.25, 0.2638], ["Si", 0.0, 0.5, 0.2638], ["Si", 0.25, 0.75, 0.2638], ["Si", 0.5, 0.0, 0.2638], ["Si", 0.75, 0.25, 0.2638], ["Si", 0.5, 0.5, 0.2638], ["Si", 0.75, 0.75, 0.2638], ["Si", 0.125, 0.375, 0.2198], ["Si", 0.375, 0.125, 0.2198], ["Si", 0.125, 0.875, 0.2198], ["Si", 0.375, 0.625, 0.2198], ["Si", 0.625, 0.375, 0.2198], ["Si", 0.875, 0.125, 0.2198], ["Si", 0.625, 0.875, 0.2198], ["Si", 0.875, 0.625, 0.2198], ["Si", 0.0, 0.25, 0.1759], ["Si", 0.25, 0.0, 0.1759], ["Si", 0.0, 0.75, 0.1759], ["Si", 0.25, 0.5, 0.1759], ["Si", 0.5, 0.25, 0.1759], ["Si", 0.75, 0.0, 0.1759], ["Si", 0.5, 0.75, 0.1759], ["Si", 0.75, 0.5, 0.1759], ["Si", 0.125, 0.125, 0.1319], ["Si", 0.375, 0.375, 0.1319], ["Si", 0.125, 0.625, 0.1319], ["Si", 0.375, 0.875, 0.1319], ["Si", 0.625, 0.125, 0.1319], ["Si", 0.875, 0.375, 0.1319], ["Si", 0.625, 0.625, 0.1319], ["Si", 0.875, 0.875, 0.1319], ["Si", 0.0013, 0.9997, 0.0876], ["Si", 0.2526, 0.2478, 0.0862], ["Si", 0.001, 0.4963, 0.0876], ["Si", 0.2451, 0.7532, 0.0895], ["Si", 0.5071, 0.9962, 0.0889], ["Si", 0.7466, 0.2594, 0.088], ["Si", 0.4978, 0.5016, 0.0865], ["Si", 0.7485, 0.7474, 0.0858], ["Si", 0.1249, 0.3719, 0.0422], ["Si", 0.3788, 0.1135, 0.0445], ["Si", 0.1241, 0.8736, 0.0421], ["Si", 0.3695, 0.6315, 0.0457], ["Si", 0.6082, 0.3675, 0.0403], ["Si", 0.8739, 0.1318, 0.0487], ["Si", 0.6295, 0.8767, 0.041], ["Si", 0.8719, 0.6156, 0.0426], ["Si", 0.9802, 0.2586, 0.0011], ["Si", 0.2968, 0.953, 0.0046], ["Si", 0.0156, 0.7259, 0.0006], ["Si", 0.2245, 0.5273, 0.003], ["Si", 0.5259, 0.2052, 0.9995], ["Si", 0.7502, 0.0236, 0.0009], ["Si", 0.4523, 0.794, 0.006], ["Si", 0.797, 0.4862, 0.9863], ["Be", 0.9475, 0.3001, 0.6961], ["O", 0.0531, 0.7205, 0.8751], ["O", 0.6967, 0.9877, 0.5344], ["O", 0.8712, 0.3537, 0.7341], ["Si", 0.3093, 0.4634, 0.9084], ["O", 0.343, 0.4165, 0.6246], ["Be", 0.208, 0.2314, 0.8625], ["O", 0.0706, 0.9606, 0.9185], ["Be", 0.0233, 0.1173, 0.8261], ["O", 0.6945, 0.7368, 0.6347], ["Be", 0.6876, 0.8486, 0.5403], ["O", 0.9655, 0.3809, 0.6549], ["O", 0.3354, 0.8145, 0.736], ["O", 0.5181, 0.7632, 0.6956], ["O", 0.0613, 0.012, 0.4856], ["O", 0.8135, 0.55, 0.9391], ["Si", 0.8105, 0.7078, 0.6066], ["O", 0.5105, 0.8659, 0.7987], ["O", 0.9027, 0.9967, 0.7388], ["O", 0.8702, 0.8513, 0.8888], ["Si", 0.3886, 0.3263, 0.8045], ["O", 0.349, 0.217, 0.6798], ["O", 0.4991, 0.3235, 0.841], ["Be", 0.9412, 0.5231, 0.6564], ["Be", 0.8262, 0.2938, 0.7749], ["Be", 0.3627, 0.8464, 0.7889], ["O", 0.0273, 0.1742, 0.9618], ["Be", 0.8346, 0.9241, 0.8472], ["O", 0.7645, 0.1629, 0.7748], ["Be", 0.5332, 0.4528, 0.7358], ["Be", 0.067, 0.1413, 0.6512], ["Be", 0.4521, 0.9361, 0.6295], ["O", 0.9574, 0.9795, 0.5676], ["O", 0.8363, 0.6197, 0.8557], ["Be", 0.6363, 0.0963, 0.5061], ["O", 0.296, 0.2152, 0.8139], ["O", 0.6379, 0.1129, 0.9838], ["Be", 0.0513, 0.7432, 0.6433], ["O", 0.3154, 0.6057, 0.6841], ["O", 0.8992, 0.8286, 0.8093], ["Be", 0.1048, 0.5894, 0.8711], ["Si", 0.9042, 0.1142, 0.5767], ["O", 0.6885, 0.438, 0.8778], ["O", 0.4591, 0.5987, 0.7543], ["O", 0.2836, 0.0029, 0.9549], ["Be", 0.8295, 0.7181, 0.7858], ["O", 0.2549, 0.3431, 0.8883], ["Be", 0.6221, 0.5999, 0.7778], ["Be", 0.4373, 0.8741, 0.7051], ["Be", 0.3769, 0.4859, 0.6662], ["Be", 0.8178, 0.2809, 0.5131], ["O", 0.2114, 0.2168, 0.4813], ["Be", 0.0367, 0.0685, 0.7296], ["O", 0.9037, 0.1905, 0.5333], ["O", 0.9962, 0.1896, 0.6101], ["Si", 0.4473, 0.7489, 0.566], ["Be", 0.9434, 0.9623, 0.7878], ["O", 0.4774, 0.4247, 0.6912], ["Be", 0.4738, 0.1325, 0.5803], ["O", 0.0742, 0.6019, 0.6493], ["O", 0.02, 0.5133, 0.4924], ["O", 0.5388, 0.5323, 0.4841], ["O", 0.8772, 0.3608, 0.9842], ["O", 0.8611, 0.3621, 0.8209], ["Si", 0.5863, 0.7823, 0.9234], ["O", 0.4867, 0.2792, 0.9566], ["O", 0.1815, 0.0566, 0.5491], ["O", 0.2464, 0.0871, 0.8756], ["O", 0.1203, 0.6251, 0.9857], ["O", 0.4733, 0.7497, 0.9555], ["Be", 0.2034, 0.0186, 0.7701], ["O", 0.1529, 0.7889, 0.6774], ["Be", 0.2337, 0.106, 0.5911], ["Be", 0.283, 0.082, 0.6776], ["Be", 0.9126, 0.5265, 0.8233], ["O", 0.3303, 0.7124, 0.8185], ["O", 0.4633, 0.7951, 0.6165], ["Be", 0.2338, 0.8818, 0.7044], ["Be", 0.4133, 0.4702, 0.5873], ["O", 0.5237, 0.4083, 0.5625], ["O", 0.7154, 0.2081, 0.4834], ["Be", 0.0134, 0.8225, 0.9099], ["O", 0.4634, 0.472, 0.9069], ["Be", 0.9734, 0.5856, 0.7372], ["O", 0.7475, 0.1401, 0.6893], ["Be", 0.0003, 0.3341, 0.6105], ["Be", 0.8316, 0.8596, 0.9394], ["O", 0.0348, 0.4876, 0.8479], ["O", 0.3524, 0.1893, 0.5922], ["O", 0.074, 0.8137, 0.543], ["Be", 0.5441, 0.4545, 0.8622], ["Be", 0.7538, 0.3312, 0.8531], ["Be", 0.5607, 0.1981, 0.8512], ["O", 0.8797, 0.8728, 0.4521], ["Si", 0.1689, 0.6374, 0.6888], ["Si", 0.5552, 0.9433, 0.8412], ["O", 0.4567, 0.3205, 0.7577], ["O", 0.3, 0.9712, 0.8], ["O", 0.4382, 0.598, 0.5657], ["Be", 0.3481, 0.2732, 0.6329], ["O", 0.7751, 0.0999, 0.6043], ["O", 0.5371, 0.5607, 0.8254], ["Be", 0.568, 0.753, 0.65], ["Be", 0.9219, 0.7456, 0.856], ["O", 0.5348, 0.8735, 0.8862], ["Be", 0.5173, 0.5234, 0.5311], ["O", 0.1879, 0.0832, 0.6382], ["O", 0.8533, 0.9959, 0.9616], ["Be", 0.9849, 0.049, 0.9472], ["Be", 0.6293, 0.8478, 0.7672], ["Be", 0.6588, 0.0496, 0.5776], ["Be", 0.0768, 0.9617, 0.5379], ["Be", 0.7971, 0.4794, 0.7277], ["Si", 0.7455, 0.5713, 0.8933], ["Be", 0.7625, 0.1058, 0.8241], ["O", 0.8065, 0.7736, 0.5581], ["Si", 0.6366, 0.3172, 0.575], ["O", 0.0723, 0.052, 0.7844], ["O", 0.2691, 0.8472, 0.8893], ["O", 0.169, 0.59, 0.5527], ["O", 0.3801, 0.963, 0.6723], ["O", 0.9553, 0.7788, 0.9563], ["Be", 0.4093, 0.6861, 0.7171], ["Be", 0.7247, 0.1815, 0.6439], ["Be", 0.5249, 0.4061, 0.9468], ["O", 0.7003, 0.2035, 0.8549], ["O", 0.9035, 0.5964, 0.7799], ["Be", 0.4252, 0.3003, 0.7087], ["O", 0.6293, 0.6584, 0.8989], ["O", 0.8999, 0.0497, 0.8319], ["O", 0.113, 0.597, 0.7337], ["O", 0.5225, 0.0583, 0.4805], ["Be", 0.1589, 0.1104, 0.504], ["O", 0.2473, 0.5882, 0.8859], ["O", 0.2893, 0.4711, 0.9604], ["O", 0.6664, 0.4873, 0.7497], ["O", 0.6617, 0.9595, 0.74], ["O", 0.022, 0.1767, 0.6968], ["O", 0.5314, 0.0215, 0.6028], ["O", 0.8649, 0.3588, 0.4604], ["O", 0.9387, 0.7841, 0.6193], ["O", 0.8802, 0.5677, 0.6995], ["O", 0.8439, 0.562, 0.6076], ["Si", 0.7645, 0.0628, 0.7326], ["O", 0.3754, 0.3749, 0.4528], ["Be", 0.8611, 0.4583, 0.5738], ["O", 0.4855, 0.0772, 0.8436], ["O", 0.3725, 0.879, 0.4525], ["O", 0.6981, 0.8313, 0.9512], ["Be", 0.2746, 0.7262, 0.8672], ["Si", 0.2206, 0.9736, 0.9084], ["O", 0.0672, 0.234, 0.8468], ["Be", 0.9441, 0.8373, 0.5688], ["O", 0.6996, 0.9698, 0.8338], ["O", 0.6567, 0.2956, 0.6254], ["O", 0.6928, 0.7238, 0.7756], ["Be", 0.0699, 0.4997, 0.5387], ["Si", 0.4029, 0.5884, 0.8036], ["O", 0.3235, 0.4623, 0.8076], ["O", 0.9952, 0.4155, 0.5702], ["O", 0.7588, 0.3754, 0.5504], ["Si", 0.1898, 0.7226, 0.5324], ["Be", 0.3342, 0.0778, 0.8326], ["O", 0.1895, 0.0122, 0.7194], ["O", 0.5904, 0.1847, 0.554], ["O", 0.312, 0.7943, 0.5512], ["O", 0.5646, 0.7818, 0.538], ["O", 0.209, 0.7162, 0.4802], ["Be", 0.0032, 0.3541, 0.8412], ["O", 0.6464, 0.4461, 0.9901]]}, "definitions": "The barrier for holes is the channel's valence edge less the insulator's, and that for electrons is the insulator's conduction edge less the channel's. By our own rule, the glass's valence edge passes over one filled level for every 20 anions, which in oxides usually puts it 0.2 to 0.7 eV under the highest, and with nitrogen can put it further. Its conduction edge passes over up to as many empty levels that are spread over fewer than ten atoms.", "run_times": ["r²SCAN and HSE06 on the channel's crystal in our DFT code (8 atoms): 26 s on 16 vCPUs (Intel Xeon).", "melt, quench and vibrations of the glass with PET-MAD, 6 runs (143 atoms): 2,353 to 3,556 s each on 4 vCPUs (AMD EPYC).", "r²SCAN relaxation of the glass in our DFT code, 6 runs (143 atoms): 131 to 321 s each on 16 vCPUs (AMD EPYC, Intel Xeon).", "levels of the glass in our DFT code, once with HSE06 and twice with dielectric-dependent PBE0, 6 runs (143 atoms): 154 to 404 s each on 16 vCPUs (AMD EPYC, Intel Xeon).", "melt and quench of the insulator on the channel with PET-MAD, 10 runs (258 atoms): 730 to 1,785 s each on 16 vCPUs (AMD EPYC, Intel Xeon).", "r²SCAN relaxation of the stack in our DFT code, 10 runs (258 atoms): 112 to 504 s each on 16 vCPUs (AMD EPYC, Intel Xeon)."]}